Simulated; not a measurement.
{"material": "amorphous Al₀.₅La₀.₅O₀.₉₁N₀.₃₉ on GaN", "family": "amorphous insulators on GaN and silicon carbide", "design": {"channel": "GaN", "host": "Al", "guest": "La", "share": 0.5, "nitrogen": 0.3}, "what": "one cell of amorphous Al₀.₅La₀.₅O₀.₉₁N₀.₃₉", "formula": "Al23La23N18O42", "method": "Quenched from the melt with the learned potential PET-MAD, which also gave the vibrations, and relaxed with its cell in r²SCAN (our DFT code). The gap with vibrations is from one snapshot, so its difference from the gap at rest is noisy. A gap is at Γ. It passes over one filled level for every 20 anions, and up to as many empty ones that are spread over fewer than ten atoms. The optical permittivity is from r²SCAN in VASP.", "check_against_measurements": {"summary": "Barriers for holes were compared with 18 photoemission values from three groups, mostly of simple oxides on GaN. A change of insulator within one group's values was 0.63 eV off, against 1.03 eV for predicting no change, but among the metal oxides alone it was hardly better than predicting no change. Barriers for electrons failed the same check (1.6 eV off, no better than no change), and oxynitrides, the interface's own dipole and the other properties are unchecked.", "properties": {"barrier for holes": {"bar": "missed, with an error in a change of 0.63 eV, where 0.5 was allowed and predicting no change gives 1.03", "least_change_taken_as_resolved": "0.65 eV"}}, "failed": {"barrier for electrons": "an error in a change of 1.63 eV, against a bar of 0.50 and 1.60 for predicting no change"}}, "known_limit": "Against 12 measured cases on GaN and SiC, ten of this method's conduction edges were within about 0.8 eV, as often high as low. MgO's was about 3 eV too low, and that of an oxide of Al and Ti 1.5 eV too high. So a change in the barrier for electrons between insulators was no better than predicting none.", "caveats": ["By our own rule, a cell is partly crystallised if its cations' strongest Bragg peak is over half a perfect crystal's. Glassy ones have 0.15 to 0.4 of it, and some lie between.", "The hybrid's gaps of these glasses can miss those of real films by about 2 eV either way. Silica's is 9.9 eV against a measured 8.9 (Afanas'ev and Stesmans, 2000), and MgO's barriers on GaN are 2.3 eV for holes and 0.1 for electrons, against a measured 1.2 and 2.8 (Supardan and colleagues, 2019)."], "quench_ps": 13.8, "partly_crystallised": false, "density_g_cm3": 4.808, "optical_permittivity_zz": 4.053, "gap_ev": {"r2scan": 2.749, "hse06": 3.545, "dielectric_dependent_pbe0": 4.254, "dielectric_dependent_pbe0_with_vibrations": 4.599}, "cations": {"Al": {"anions_around": 4.0, "median_bond_angstrom": 1.818}, "La": {"anions_around": 6.261, "median_bond_angstrom": 2.492}}, "largest_force_left_ev_angstrom": 0.046, "structure_from_learned_potential": {"lattice_angstrom": [[11.779, 0.0, 0.0], [0.0, 11.779, 0.0], [0.0, 0.0, 11.779]], "sites_fractional": [["O", 0.9095, 0.2004, 0.3856], ["Al", 0.5828, 0.7786, 0.2336], ["La", 0.5784, 0.987, 0.553], ["La", 0.4837, 0.2919, 0.7837], ["Al", 0.4781, 0.6699, 0.0823], ["Al", 0.953, 0.0984, 0.9851], ["O", 0.185, 0.4299, 0.9109], ["O", 0.0507, 0.4772, 0.5396], ["O", 0.5653, 0.1502, 0.9185], ["N", 0.4633, 0.4953, 0.7389], ["O", 0.1639, 0.8692, 0.2096], ["O", 0.1084, 0.5434, 0.2367], ["La", 0.7142, 0.2847, 0.5378], ["La", 0.582, 0.5235, 0.3694], ["N", 0.7648, 0.4176, 0.3964], ["La", 0.7784, 0.6748, 0.4988], ["Al", 0.5317, 0.6358, 0.7051], ["La", 0.0979, 0.1257, 0.4278], ["Al", 0.7249, 0.8335, 0.7717], ["Al", 0.2724, 0.9674, 0.581], ["O", 0.1779, 0.9475, 0.4639], ["O", 0.3551, 0.0758, 0.2655], ["O", 0.6667, 0.3111, 0.7315], ["N", 0.3036, 0.1707, 0.8152], ["N", 0.8861, 0.4514, 0.1385], ["Al", 0.6165, 0.0665, 0.2709], ["Al", 0.0772, 0.0547, 0.7222], ["N", 0.8108, 0.8084, 0.9035], ["O", 0.5802, 0.1332, 0.4049], ["La", 0.9697, 0.453, 0.3639], ["N", 0.992, 0.9509, 0.0332], ["O", 0.2196, 0.2561, 0.3381], ["La", 0.2653, 0.7074, 0.5859], ["O", 0.6632, 0.7176, 0.3459], ["O", 0.3991, 0.7341, 0.9694], ["Al", 0.1327, 0.971, 0.1034], ["N", 0.6068, 0.1729, 0.1505], ["Al", 0.2718, 0.1883, 0.6622], ["La", 0.1819, 0.2326, 0.9658], ["N", 0.4413, 0.6919, 0.2348], ["O", 0.6672, 0.9719, 0.7647], ["La", 0.787, 0.9246, 0.0771], ["N", 0.9436, 0.9743, 0.7145], ["La", 0.7709, 0.464, 0.787], ["Al", 0.6935, 0.7083, 0.9489], ["O", 0.7677, 0.833, 0.6218], ["O", 0.8769, 0.3078, 0.6746], ["O", 0.5286, 0.3762, 0.5172], ["N", 0.546, 0.9323, 0.2364], ["Al", 0.7392, 0.4736, 0.0746], ["La", 0.7785, 0.2846, 0.2416], ["O", 0.1333, 0.1063, 0.171], ["O", 0.2382, 0.0033, 0.9909], ["O", 0.4441, 0.527, 0.0321], ["O", 0.0594, 0.65, 0.9607], ["O", 0.1067, 0.5702, 0.745], ["La", 0.8109, 0.1321, 0.7631], ["Al", 0.0159, 0.5967, 0.626], ["O", 0.0305, 0.1323, 0.8533], ["Al", 0.0704, 0.5248, 0.8848], ["La", 0.0569, 0.3477, 0.6903], ["O", 0.9292, 0.9536, 0.4474], ["O", 0.7448, 0.5691, 0.9615], ["O", 0.0578, 0.7252, 0.5679], ["Al", 0.9035, 0.355, 0.0125], ["N", 0.7661, 0.0696, 0.5504], ["O", 0.3317, 0.3233, 0.6217], ["O", 0.7679, 0.0487, 0.2787], ["O", 0.3292, 0.2296, 0.0994], ["O", 0.3533, 0.5456, 0.5029], ["O", 0.2355, 0.7204, 0.3947], ["Al", 0.2934, 0.0104, 0.8442], ["La", 0.4093, 0.24, 0.4217], ["Al", 0.8358, 0.0692, 0.409], ["La", 0.4879, 0.3542, 0.1167], ["O", 0.3838, 0.8742, 0.5353], ["N", 0.7434, 0.3334, 0.9943], ["O", 0.4318, 0.402, 0.2917], ["La", 0.9765, 0.6292, 0.1379], ["N", 0.1179, 0.1733, 0.6234], ["N", 0.6239, 0.7441, 0.0821], ["O", 0.9551, 0.4269, 0.8865], ["O", 0.6426, 0.4556, 0.185], ["N", 0.4388, 0.9503, 0.8657], ["Al", 0.5457, 0.0431, 0.8117], ["Al", 0.8641, 0.9479, 0.5883], ["Al", 0.6844, 0.1877, 0.0094], ["La", 0.4451, 0.0353, 0.0757], ["N", 0.2045, 0.9545, 0.7256], ["O", 0.9812, 0.2346, 0.0462], ["O", 0.3316, 0.1028, 0.5512], ["O", 0.9253, 0.6485, 0.347], ["N", 0.7974, 0.0879, 0.9707], ["O", 0.5285, 0.121, 0.6834], ["Al", 0.4182, 0.4482, 0.5946], ["Al", 0.464, 0.8001, 0.8511], ["N", 0.6075, 0.7297, 0.8122], ["O", 0.6057, 0.6194, 0.5768], ["Al", 0.2541, 0.1736, 0.2182], ["La", 0.3439, 0.8758, 0.32], ["La", 0.005, 0.8337, 0.8596], ["La", 0.3304, 0.5689, 0.8781], ["La", 0.0558, 0.8036, 0.3796], ["La", 0.2941, 0.5595, 0.3008], ["O", 0.8727, 0.5839, 0.6629], ["O", 0.3997, 0.7185, 0.737]]}, "structure_after_r2scan": {"lattice_angstrom": [[12.021, -0.182, 0.469], [-0.182, 11.748, 0.028], [0.469, 0.028, 11.613]], "sites_fractional": [["O", 0.9049, 0.2055, 0.3747], ["Al", 0.5838, 0.7771, 0.241], ["La", 0.5667, 0.994, 0.5516], ["La", 0.4783, 0.2961, 0.7864], ["Al", 0.4771, 0.6762, 0.0916], ["Al", 0.948, 0.1, 0.9791], ["O", 0.1844, 0.4296, 0.9162], ["O", 0.0578, 0.48, 0.5196], ["O", 0.5712, 0.1549, 0.92], ["N", 0.4439, 0.4968, 0.7473], ["O", 0.1194, 0.8386, 0.1949], ["O", 0.1239, 0.5414, 0.2247], ["La", 0.7069, 0.2851, 0.5421], ["La", 0.5777, 0.5245, 0.3732], ["N", 0.7615, 0.4245, 0.4], ["La", 0.7749, 0.6673, 0.4952], ["Al", 0.5256, 0.6339, 0.7137], ["La", 0.084, 0.1239, 0.4233], ["Al", 0.7209, 0.8324, 0.7678], ["Al", 0.2682, 0.9686, 0.5823], ["O", 0.184, 0.9579, 0.4624], ["O", 0.3546, 0.0671, 0.2591], ["O", 0.66, 0.3374, 0.7326], ["N", 0.3016, 0.1703, 0.8194], ["N", 0.8928, 0.4639, 0.1326], ["Al", 0.6138, 0.0675, 0.2712], ["Al", 0.077, 0.0589, 0.7184], ["N", 0.8078, 0.8047, 0.891], ["O", 0.5781, 0.1393, 0.406], ["La", 0.9637, 0.4545, 0.3521], ["N", 0.9873, 0.9542, 0.023], ["O", 0.2241, 0.2466, 0.34], ["La", 0.2697, 0.6979, 0.5982], ["O", 0.668, 0.716, 0.3414], ["O", 0.3999, 0.7458, 0.9881], ["Al", 0.1167, 0.9622, 0.103], ["N", 0.6017, 0.1724, 0.1519], ["Al", 0.2759, 0.1853, 0.6662], ["La", 0.1799, 0.232, 0.9725], ["N", 0.4434, 0.6912, 0.2494], ["O", 0.6661, 0.97, 0.7672], ["La", 0.7842, 0.9187, 0.075], ["N", 0.9442, 0.9831, 0.6947], ["La", 0.7858, 0.4605, 0.7909], ["Al", 0.688, 0.7065, 0.9462], ["O", 0.775, 0.8272, 0.6184], ["O", 0.8798, 0.3017, 0.667], ["O", 0.5234, 0.374, 0.5222], ["N", 0.5463, 0.929, 0.2526], ["Al", 0.7513, 0.4791, 0.0764], ["La", 0.7719, 0.2874, 0.2402], ["O", 0.132, 0.0884, 0.192], ["O", 0.2343, 0.0008, 0.9987], ["O", 0.435, 0.5329, 0.0485], ["O", 0.0782, 0.6517, 0.9411], ["O", 0.1101, 0.5508, 0.7281], ["La", 0.814, 0.1287, 0.7584], ["Al", 0.0212, 0.5915, 0.6173], ["O", 0.0266, 0.1417, 0.8442], ["Al", 0.0774, 0.5188, 0.8756], ["La", 0.0618, 0.3435, 0.6754], ["O", 0.9272, 0.9593, 0.4305], ["O", 0.7303, 0.5664, 0.9593], ["O", 0.0689, 0.7312, 0.593], ["Al", 0.9114, 0.3565, 0.0134], ["N", 0.7601, 0.066, 0.5431], ["O", 0.3256, 0.3232, 0.6224], ["O", 0.7624, 0.0545, 0.2714], ["O", 0.3304, 0.2275, 0.0959], ["O", 0.3595, 0.5439, 0.5059], ["O", 0.2342, 0.7151, 0.4042], ["Al", 0.2892, 0.0097, 0.8483], ["La", 0.4055, 0.2398, 0.4221], ["Al", 0.8319, 0.0711, 0.3968], ["La", 0.4958, 0.3571, 0.1145], ["O", 0.3744, 0.8697, 0.5349], ["N", 0.7554, 0.3328, 0.0012], ["O", 0.433, 0.3995, 0.2936], ["La", 0.0167, 0.6542, 0.1377], ["N", 0.1333, 0.1704, 0.6149], ["N", 0.6204, 0.7512, 0.0828], ["O", 0.9641, 0.4205, 0.878], ["O", 0.6452, 0.4553, 0.1863], ["N", 0.435, 0.9567, 0.8596], ["Al", 0.5508, 0.0492, 0.8117], ["Al", 0.8577, 0.9516, 0.5773], ["Al", 0.6879, 0.188, 0.0097], ["La", 0.4472, 0.0354, 0.0756], ["N", 0.1964, 0.9567, 0.7329], ["O", 0.9787, 0.2323, 0.0499], ["O", 0.3548, 0.0944, 0.5675], ["O", 0.9369, 0.6526, 0.3533], ["N", 0.7958, 0.0861, 0.9683], ["O", 0.5469, 0.1339, 0.6856], ["Al", 0.4133, 0.4481, 0.601], ["Al", 0.4634, 0.8056, 0.8575], ["N", 0.6015, 0.7292, 0.8162], ["O", 0.5988, 0.6184, 0.5791], ["Al", 0.2557, 0.1621, 0.2184], ["La", 0.3523, 0.8703, 0.3295], ["La", 0.9982, 0.8298, 0.8328], ["La", 0.3242, 0.5758, 0.902], ["La", 0.0627, 0.8042, 0.3995], ["La", 0.2937, 0.5519, 0.3096], ["O", 0.8779, 0.5813, 0.6519], ["O", 0.3986, 0.7215, 0.7494]]}, "run_times": ["r²SCAN and HSE06 on the channel's crystal in our DFT code (4 atoms): 11 s on 16 vCPUs (Intel Xeon).", "melt, quench and vibrations of the glass with PET-MAD, 6 runs (106 atoms): 1,598 to 2,016 s each on 4 vCPUs (AMD EPYC).", "r²SCAN relaxation of the glass in our DFT code, 6 runs (106 atoms): 234 to 486 s each on 16 vCPUs (AMD EPYC).", "levels of the glass in our DFT code, once with HSE06 and twice with dielectric-dependent PBE0, 6 runs (106 atoms): 245 to 659 s each on 16 vCPUs (AMD EPYC, Intel Xeon).", "melt and quench of the insulator on the channel with PET-MAD, 10 runs (291 atoms): 1,149 to 1,602 s each on 16 vCPUs (AMD EPYC).", "r²SCAN relaxation of the stack in our DFT code, 10 runs (381 atoms): 429 to 1,952 s each on 16 vCPUs (AMD EPYC, Intel Xeon)."]}